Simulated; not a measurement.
{"formula": "Nb5Mo3", "space_group": "P4/mmm", "property": "plasma frequency and Fermi velocity", "method": {"name": "r²SCAN", "program": "The DFT code and BoltzTraP2 26.3.1", "known_error": "In our tests on 28 metals, its plasma frequencies missed the measured ones by 13% in the median and were mostly too high, most of all in the magnets Fe and FeSn, at 1.7 and 2.6 times the measured."}, "notes": ["BoltzTraP2 interpolated the bands from 924 irreducible k-points. The sums over the Fermi surface are at 300 K, without spin–orbit coupling. The plasma frequency is Drude's, unscreened. All electrons are taken to have one mean free path λ, which isn't calculated. Correlations that make electrons heavier are left out."], "structure": {"cell": {"a": 3.232, "c": 13.038}, "sites": [["Nb", "1a", 0, 0, 0], ["Nb", "2g", 0, 0, 0.2435], ["Nb", "2h", 0.5, 0.5, 0.379], ["Mo", "1b", 0, 0, 0.5], ["Mo", "2h", 0.5, 0.5, 0.1246]], "relaxed_in": "r²SCAN", "starting_structure": "a calculated one from the Open Quantum Materials Database"}, "values": {"plasma_frequency_eV": 7.11, "rms_fermi_velocity_1e5_m_per_s": 7.06, "resistivity_times_mean_free_path_1e-16_ohm_m2": 7.18, "lowest_plasma_frequency_eV": 6.16, "highest_plasma_frequency_eV": 7.54, "resistivity_times_mean_free_path_along_best_axis_1e-16_ohm_m2": 6.34, "resistivity_times_mean_free_path_along_worst_axis_1e-16_ohm_m2": 9.78}, "ground_state": {"method": "r²SCAN", "program": "dft", "energy_above_hull_meV_per_atom": 0, "magnetic_order": "none"}, "notes_on_the_results": {"notes": ["The plasma frequency is 7.54 eV in the ab plane and 6.16 along c, with a root mean square of 7.11.", "The resistivity times λ is 6.34 × 10⁻¹⁶ Ω m² in the ab plane and 9.78 along c, with a harmonic mean of 7.18."]}, "run_times": {"this_property": ["r²SCAN single point with band energies, 2 runs (8 atoms, 324 k-points): 12 s (bands at 72 k-points) and 17 s (bands at 162 k-points) on 4 vCPUs (AMD EPYC).", "r²SCAN single point with band energies, 5 runs (8 atoms, 324 k-points): from 8 s (bands at 320 k-points) to 16 s (bands at 924 k-points) on 16 vCPUs (AMD EPYC), summing to 52 s.", "BoltzTraP2, band interpolation and Boltzmann transport, 4 runs (8 atoms): from 8 s (11 bands, 72 irreducible k-points) to 17 s (12 bands, 924 irreducible k-points) on 4 vCPUs (AMD EPYC), summing to 46 s.", "Together these used 19 vCPU-minutes."]}}